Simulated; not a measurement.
{"formula": "KNaSrBr4", "space_group": "Imma", "property": "effective masses", "method": {"name": "r²SCAN+rVV10 without spin–orbit coupling or phonons, as the bare bands' conductivity masses, averaged over each edge's carriers at 300 K", "program": "The DFT code and BoltzTraP2 26.3.1", "known_error": "We have no test on bands as narrow as its holes', whose masses depend strongly on the functional, and whose real carriers often hop as small polarons, while in our tests the electrons' masses of 12 semiconductors were 8% off HSE06's."}, "notes": ["A carrier's mass is the harmonic mean over directions.", "The distance to the next band is the least at one k-point, among the states within 0.1 eV of the edge.", "The remaining notes are on the crystal's structure and ground state.", "The gap of a halide in r²SCAN+rVV10 is typically 25 to 35% too narrow, by our tests."], "caution": "The crystal's structure or ground state is in some doubt; see the notes after the results.", "values": {"electron_mass_mₑ": 0.41, "electron_masses_by_direction_mₑ": {"along b": 0.37, "along a": 0.4, "along c": 0.49}, "electron_density_of_states_mass_mₑ": 0.41, "effective_density_of_conduction_states_at_300_K_per_cm3": 6.6e+18, "conduction_bottom_at": "Γ", "distance_to_the_next_conduction_band_eV": 1.35, "hole_mass_mₑ": 4.6, "hole_masses_by_direction_mₑ": {"along b": 2.6, "along c": 4.9, "along a": 18}, "hole_density_of_states_mass_mₑ": 4.3, "effective_density_of_valence_states_at_300_K_per_cm3": 2.2e+20, "valence_top_at": "Γ", "distance_to_the_next_valence_band_eV": 0.05}, "structure": {"cell": {"a": 9.976, "b": 9.587, "c": 9.95}, "sites": [["K", "4e", 0, 0.25, 0.5865], ["Na", "4c", 0.25, 0.25, 0.25], ["Sr", "4a", 0, 0, 0], ["Br", "8h", 0, 0.0586, 0.2949], ["Br", "8i", 0.1892, 0.25, -0.0356]], "relaxed_in": "r²SCAN+rVV10", "starting_structure": "a calculated one from the Alexandria database"}, "ground_state": {"method": "r²SCAN+rVV10", "program": "dft", "energy_above_hull_meV_per_atom": 58, "magnetic_order": "none"}, "notes_on_the_results": {"notes": ["The remaining notes are on the crystal's structure and ground state.", "The crystal's relaxation moved far from the starting structure."]}, "run_times": {"this_property": ["r²SCAN+rVV10 single point with band energies, 6 runs (14 atoms, 3×3×3 k-mesh): from 5 s (bands at 25 k-points) to 27 s (bands at 320 k-points) on 16 vCPUs (Intel Xeon), summing to 98 s.", "BoltzTraP2, band interpolation and Boltzmann transport (14 atoms, 8 bands, 278 irreducible k-points): 6 s on 4 vCPUs (AMD EPYC).", "Together these used 27 vCPU-minutes."]}}